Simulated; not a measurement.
{"formula": "Ba2NiPt4Sn3", "space_group": "P-4m2", "property": "Bader charges", "method": {"name": "r²SCAN, with Bader's analysis of the density", "program": "our DFT code", "known_error": "In our tests on over 100 crystals, our DFT code's and VASP's mean charges of an element differed by 0.01 e in the median, and by about 0.3 e at most, in perchlorates, where our DFT code's match a calculation with all the electrons."}, "notes": ["Sites are numbered by element in the order of the structure's list, and are given only where an element's atoms differ by 0.05 e or more.", "A Bader charge is not an oxidation state: in a salt it's usually smaller, and in an alloy it also counts how the atoms share the space.", "Our own script averages the atoms' charges, and gives any maximum of the density on a bond between two like atoms of a non-metal or metalloid to those atoms.", "Electrons between the atoms, as in an electride, count as an atom's unless the density has a maximum there.", "The values leave out spin–orbit coupling.", "The remaining notes are on the crystal's structure and ground state.", "r²SCAN can give a metal moments that are too large, or that the real one lacks, and can choose the wrong order."], "caution": "The crystal's structure or ground state is in some doubt; see the notes after the results.", "values": {"mean_charges_e": {"Ba": 1.31, "Ni": 0.16, "Pt": -1.11, "Sn": 0.56}, "charges_of_unlike_sites_e": {"Pt1": -1.01, "Pt2": -1.0, "Pt3": -1.23}, "mean_basin_volumes_Å3": {"Ba": 25.0, "Ni": 15.7, "Pt": 26.3, "Sn": 20.5}}, "structure": {"cell": {"a": 4.673, "c": 10.65}, "sites": [["Ba", "2g", 0, 0.5, 0.2445], ["Ni", "1a", 0, 0, 0], ["Pt", "1c", 0.5, 0.5, 0.5], ["Pt", "1d", 0, 0, 0.5], ["Pt", "2g", 0, 0.5, 0.8804], ["Sn", "1b", 0.5, 0.5, 0], ["Sn", "2g", 0, 0.5, 0.6246]], "relaxed_in": "r²SCAN", "starting_structure": "a calculated one from the Alexandria database"}, "ground_state": {"method": "r²SCAN", "program": "our DFT code", "energy_above_hull_meV_per_atom": 106, "magnetic_order": "ferromagnetic", "kind_of_order_is_decided_in_this_method": false}, "notes_on_the_results": {"notes": ["The remaining notes are on the crystal's structure and ground state.", "The magnetic order is undecided, since an order that lay near or below parallel spins in rougher runs has no final run on this structure.", "A distortion to a lower symmetry shifts atoms by up to 0.04 Å, which is averaged out in the structure that is given."]}, "run_times": {"this_property": ["Our DFT code, r²SCAN single point with Bader charges (20 atoms, 216 k-points, spin-polarised): 5.1 min on 32 vCPUs (Intel Xeon)."]}}